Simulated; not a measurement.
{"formula": "NbVB4", "space_group": "Immm", "property": "relaxed structure and formation energy", "method": {"name": "r²SCAN", "program": "dft", "known_error": "On magnetic metals in our tests, it missed measured formation enthalpies by 0.08 eV per atom and volumes by 2% on average. Its competing phases and elements may have used any of our builds. Put on one zero, their energies agreed within 0.13 meV per atom in nine of ten, but about one magnetic run in fifty ended in another state."}, "notes": ["A learned potential took the relaxation's first steps, and DFT finished it. No distortion of lower symmetry was looked for, except any that an order of spins or orbitals brings, so the crystal may be unstable against one.", "The hull is built from a list of measured and predicted phases of these elements, in the same method. Most of those were relaxed by a learned potential and then loosely by DFT, which in a few left the potential's cell as it was.", "In our tests the cohesive energies of 22 transition metals missed by 0.4 eV per atom on average, and a compound carries its elements' errors in proportion.", "The states at the Fermi level are averaged over about 0.1 eV.", "The formation energy is relative to bcc Nb, bcc V and α-rhombohedral B.", "r²SCAN can give a metal moments that are too large, or that the real one lacks, and can choose the wrong order."], "values": {"formation_energy_eV_per_atom": -0.731, "energy_above_hull_meV_per_atom": 36, "cohesive_energy_eV_per_atom": 6.71, "band_gap_eV": 0.0, "states_at_fermi_level_per_eV_per_atom": 0.28, "unenhanced_sommerfeld_coefficient_mJ_per_K2_per_mol_of_atoms": 0.67, "density_g_per_cm3": 6.01, "volume_Å3_per_atom": 8.62, "magnetic_order": "antiferromagnetic", "kind_of_order_is_decided_in_this_method": true, "net_moment_μB_per_formula_unit": 0.0, "dimensions_of_bonding": 3, "is_polar": false, "nearest_neighbours_Å": {"B–B": 1.76, "Nb–B": 2.37, "V–B": 2.37}, "neighbours": {"Nb": "12 B (4 at 2.37 and 8 at 2.40 Å), 6 V (4 at 3.05 and 2 at 3.22 Å) and 2 Nb at 3.05 Å", "V": "12 B (8 at 2.37 and 4 at 2.40 Å), 6 Nb (4 at 3.05 and 2 at 3.22 Å) and 2 V at 3.05 Å", "B": "3 B at 1.76 Å, 3 V (2 at 2.37 and 1 at 2.40 Å) and 3 Nb (1 at 2.37 and 2 at 2.40 Å)"}, "lowest_mixture_of_other_formulas": [{"formula": "Nb5B12", "space_group": "R-3m", "share_of_atoms": 0.567, "formation_energy_eV_per_atom": -0.719, "structure_is_from": "our own calculations"}, {"formula": "V2B3", "space_group": "Cmcm", "share_of_atoms": 0.333, "formation_energy_eV_per_atom": -0.848, "structure_is_from": "the Materials Project"}, {"formula": "VB2", "space_group": "P6/mmm", "share_of_atoms": 0.1, "formation_energy_eV_per_atom": -0.774, "structure_is_from": "the Materials Project"}], "energy_above_that_mixture_meV_per_atom": 36}, "structure": {"cell": {"a": 3.047, "b": 5.277, "c": 6.432}, "sites": [["Nb", "2a", 0, 0, 0], ["V", "2c", 0.5, 0.5, 0], ["B", "8l", 0, 0.3335, 0.2471]], "relaxed_in": "r²SCAN", "before_relaxation": {"source": "a calculated one from the Alexandria database", "space_group": "Immm", "cell": {"a": 3.063, "b": 5.311, "c": 6.408}, "sites": [["Nb", "2a", 0, 0, 0], ["V", "2c", 0.5, 0.5, 0], ["B", "8l", 0, 0.3336, 0.2462]]}}, "notes_on_the_results": {"notes": ["Another structure of this formula, one from the Materials Project in space group P6/mmm, lies 21 meV per atom below the crystal. That structure has a formation energy of −0.752 eV per atom and 8.5 Å³ per atom, and is listed with 6 atoms in its primitive cell. On its own mesh of k-points, that structure's gap is zero in r²SCAN.", "Its electrons could fill whole bands, but these overlap the next by at least 1.74 eV."]}, "run_times": {"relaxation_and_ground_state": ["The learned potential PET-OMat, first guess at the structure, which DFT may not use (6 atoms): 6 s on 4 vCPUs (Intel Xeon).", "r²SCAN single point, 7 runs: from 4 s (6 atoms, 192 k-points, spin-polarised) to 17 s (6 atoms, 1,152 k-points, spin-polarised, light settings) on 4 vCPUs, summing to 67 s.", "r²SCAN single point, 3 runs (spin-polarised): from 6 s (6 atoms, 2,048 k-points) to 8 s (12 atoms, 576 k-points, light settings) on 16 vCPUs, summing to 21 s.", "r²SCAN relaxation, 3 runs (spin-polarised): from 7 s (6 atoms, 720 k-points, 5 steps) to 21 s (12 atoms, 1,024 k-points, 6 steps) on 16 vCPUs (AMD EPYC), summing to 41 s.", "r²SCAN single point, 4 runs (spin-polarised, light settings): from 22 s (12 atoms, 576 k-points) to 94 s (24 atoms, 288 k-points) on 16 vCPUs, summing to 4.0 min.", "r²SCAN single point with band energies (12 atoms, 1,024 k-points, bands at 554 k-points, spin-polarised): 19 s on 16 vCPUs (AMD EPYC).", "Together these used 90 vCPU-minutes."]}}